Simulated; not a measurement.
{"formula": "CaMgAu4Zn2", "space_group": "R-3m", "property": "orbital make-up of the electronic states", "method": {"name": "r²SCAN, with Löwdin's projections of the states", "program": "our DFT code", "known_error": "In our tests on 61 crystals, our DFT code and VASP agreed within 0.05 eV on a centre and 1 point on a share nine times in ten, but another choice of orbitals often changes a share by 10 to 60% of itself, and typically moves a centre by 0.1 eV, or by 0.3 for an early metal's d and 0.7 for a metal's p."}, "notes": ["Our DFT code projects the states on free atoms' orbitals, made orthogonal by Löwdin's method, and our own script averages over energy, so counts and shares are approximate.", "A shell's centre is the mean energy of the middle 80% of its filled states, over all its element's atoms, and its marks are the means around their 10% and 90% points. Its count includes its share of the bonds, so a formally empty shell has one too.", "In our tests against measurement (in arXiv:1505.05245 and arXiv:2007.11150), r²SCAN put the d states of Zn and Cd 1.6 to 3.2 eV too high.", "Energies are from the Fermi level, and states are counted down to −12 eV, or −17 for Zn 3d. A shell may have gaps between its marks, so its centre is a mean and needn't be a level. Weight in a distant band can pull a mark far out, and the centre too.", "Densities of states are of both spins, and are converged to about 5%, except beside narrow peaks and in dips. Those at the Fermi level are averaged over about 0.1 eV, so beside a steep edge they take in its tail.", "The empty d shell of Ca is projected on for the shares, and not for the counts.", "The d shell of Ca is wide enough to take in part of the neighbours' states, so its weight at the Fermi level can be too high.", "These states are calculated without spin–orbit coupling, which would split Au 5d."], "caution": "Some of these results are doubtful; see the notes after them.", "values": {"filled_shells": {"Au 5d": {"electrons_per_atom": 9.8, "centre_eV": -4.86, "lower_mark_eV": -6.3, "upper_mark_eV": -3.7}, "Zn 3d": {"electrons_per_atom": 10.0, "centre_eV": -7.62, "lower_mark_eV": -7.8, "upper_mark_eV": -6.7}}, "states_at_the_fermi_level_per_eV_per_atom": 0.31, "mean_states_per_eV_per_atom_in_ranges_from_the_fermi_level": {"−1.5 to 0 eV": 0.3, "−0.3 to 0 eV": 0.31, "0 to 0.3 eV": 0.32, "0 to 1.5 eV": 0.33}, "shares_at_the_fermi_level_percent": {"Ca 3d": 16, "Au 5d": 9, "the rest": 75}, "states_at_the_fermi_level_per_eV_per_atom_of_its_element": {"Ca 3d": 0.4, "Au 5d": 0.055, "Zn 3d": 0.005}}, "structure": {"cell": {"a": 4.489, "c": 25.631}, "sites": [["Ca", "3a", 0, 0, 0], ["Mg", "3b", 0, 0, 0.5], ["Au", "6c", 0, 0, 0.1275], ["Au", "6c", 0, 0, 0.3968], ["Zn", "6c", 0, 0, 0.2427]], "relaxed_in": "r²SCAN", "starting_structure": "a calculated one from the Alexandria database"}, "ground_state": {"method": "r²SCAN", "program": "our DFT code", "energy_above_hull_meV_per_atom": 69, "magnetic_order": "none"}, "notes_on_the_results": {"notes": ["Within 1.5 eV of the Fermi level the density of states, per eV and atom and averaged over about 0.1 eV, is highest (0.40) at +1.40 eV. Within 1.5 eV of the Fermi level it is lowest (0.26) at −1.05 eV.", "The rest of the states lies in shells that aren't named, such as most elements' outer s, or in no orbital, as between the atoms. At the Fermi level it is so large that the named shells are a poor description. Most metals' empty p shells aren't projected on, so their neighbours' counts and shares take in part of that weight."]}, "run_times": {"this_property": ["Our DFT code, r²SCAN single point with density of states, 2 runs (8 atoms, 9×9×9 k-mesh, 17×17×17 k-mesh for the density of states): 27 to 29 s each on 16 vCPUs (AMD EPYC).", "Of these, the runs added for the analysis of the shells (methods run: r²SCAN) used 7.2 vCPU-minutes.", "Of these, the runs added for the analysis of the Fermi level (methods run: r²SCAN) used 7.7 vCPU-minutes.", "A calculation may also rest on runs that weren't added for it."]}}